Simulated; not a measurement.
{"formula": "V2SeS3", "space_group": "C2/m", "property": "Bader charges", "method": {"name": "r²SCAN+rVV10, with Bader's analysis of the density", "program": "our DFT code", "known_error": "In our tests on over 100 crystals, our DFT code's and VASP's mean charges of an element differed by 0.01 e in the median, and by about 0.3 e at most, in perchlorates, where our DFT code's match a calculation with all the electrons."}, "notes": ["A Bader charge is not an oxidation state: in a salt it's usually smaller, and in an alloy it also counts how the atoms share the space.", "Our own script averages the atoms' charges, and gives any maximum of the density on a bond between two like atoms of a non-metal or metalloid to those atoms.", "Electrons between the atoms, as in an electride, count as an atom's unless the density has a maximum there.", "The remaining notes are on the crystal's structure and ground state.", "Without a U, r²SCAN+rVV10 can turn an insulating sulfide or selenide with moments into a metal, as r²SCAN did GaV₄S₈ in our tests, though most such metals had no gap in HSE06 either.", "r²SCAN+rVV10 can give a metal moments that are too large, or that the real one lacks, and can choose the wrong order."], "caution": "The crystal's structure or ground state is in some doubt; see the notes after the results.", "structure": {"cell": {"a": 15.304, "b": 3.262, "c": 11.476, "beta": 127.67}, "sites": [["V", "4i", 0.2517, 0, 0.3841], ["V", "4i", 0.2471, 0, 0.8819], ["Se", "4i", 0.377, 0, 0.8127], ["S", "4i", 0.1298, 0, 0.9435], ["S", "4i", 0.1302, 0, 0.445], ["S", "4i", 0.3621, 0, 0.3009]], "relaxed_in": "r²SCAN+rVV10", "starting_structure": "a calculated one from the Alexandria database"}, "values": {"mean_charges_e": {"V": 1.53, "Se": -0.61, "S": -0.82}, "mean_basin_volumes_Å3": {"V": 8.9, "Se": 25.1, "S": 23.5}}, "ground_state": {"method": "r²SCAN+rVV10", "program": "our DFT code", "energy_above_hull_meV_per_atom": 61, "magnetic_order": "ferromagnetic", "kind_of_order_is_decided_in_this_method": false}, "notes_on_the_results": {"notes": ["The remaining notes are on the crystal's structure and ground state.", "The magnetic order is undecided, since the lowest states are too close to rank with confidence."]}, "run_times": {"this_property": ["Our DFT code, r²SCAN+rVV10 single point with Bader charges (12 atoms, 400 k-points, spin-polarised): 54 s on 16 vCPUs (AMD EPYC)."]}}